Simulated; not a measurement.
{"formula": "CsRu2As2", "space_group": "I4/mmm", "property": "Mössbauer parameters", "of": {"nucleus": "99Ru"}, "method": {"name": "r²SCAN", "program": "dft", "known_error": "In our tests its isomer shifts missed 11 measured ones by 0.06 mm/s on average, of a range of 1.9."}, "notes": ["The parameters are for atoms at rest. Velocities are for the γ ray of 89.4 keV. The coupling is eQVzz, for the excited level's tabulated quadrupole moment Q of +231 mb (Stone, IAEA, INDC(NDS)-0833, 2021).", "The isomer shift is against Ru metal, from the density at the nucleus by a straight line that is fitted to the measured shifts of 11 sites. Four of those are complex ions, which we calculated in salts of our own choice. We haven't compared this nucleus's calculated couplings with measured ones."], "structure": {"cell": {"a": 4.062, "c": 14.751}, "sites": [["Cs", "2a", 0, 0, 0], ["Ru", "4d", 0, 0.5, 0.25], ["As", "4e", 0, 0, 0.339]], "relaxed_in": "r²SCAN", "starting_structure": "a calculated one from the Materials Project"}, "values": {"sites": {"Ru": {"isomer_shift_mm_per_s": -0.46, "quadrupole_coupling_mm_per_s": 0.28, "Vzz_1e21_V_per_m2": 3.57, "asymmetry": 0, "Vzz_axis": "along c"}}}, "ground_state": {"method": "r²SCAN", "program": "dft", "energy_above_hull_meV_per_atom": 0, "magnetic_order": "none"}, "notes_on_the_results": {"notes": ["By Löwdin's projections, Ru's d orbitals hold 7.42 electrons, and dxy + dx²−y² − (dxz + dyz)/2 − dz² is −0.28, with z along the axis of Vzz. These counts move charge from anions to cations, so they compare only between sites with like neighbours, and to about 0.03 electron. A positive imbalance makes Vzz more positive, but uneven p orbitals, which aren't counted, often outweigh it."]}, "run_times": {"this_property": ["r²SCAN single point with electric field gradients, 2 runs (5 atoms): 17 s (1,728 k-points) and 23 s (3,200 k-points) on 4 vCPUs (AMD EPYC).", "r²SCAN single point (5 atoms, 800 k-points): 15 s on 4 vCPUs (AMD EPYC).", "Together these used 3.7 vCPU-minutes."]}}